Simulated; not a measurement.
{"formula": "KBe2CrF8", "space_group": "R-3", "property": "electric field gradients and quadrupole couplings", "method": {"name": "r²SCAN+U (U = 1 eV on Cr)", "program": "dft", "known_error": "In our tests on 74 crystals, none a known magnet or with a U, 83 quadrupole couplings lay typically 10% from the measured ones, but small ones can be far off, and in four salts with nearly degenerate d orbitals Fe's Mössbauer splittings were mostly 1.6 to 3 times too large."}, "notes": ["The gradients are for atoms at rest. Vzz is the tensor's principal value of largest size. A coupling is the size of eQVzz/h, for the isotope's tabulated quadrupole moment Q (Stone, IAEA, INDC(NDS)-0833, 2021). A site's number counts its element's sites in the structure's order.", "The gradients are those of the magnetic state, whose order, uneven filling of the orbitals or slight distortion can give a site a gradient or an asymmetry that the structure's symmetry forbids. Where it makes a site's atoms differ, the largest is given. An NQR line leaves out the hyperfine field of that order, which would split it.", "The remaining notes are on the crystal's structure and ground state.", "In our tests on five chlorides and bromides, the gap in r²SCAN with a U was up to 1.5 eV too narrow. We have tested no fluoride, whose gap may be several eV too narrow.", "r²SCAN+U can choose the wrong magnetic order, or give one to a crystal that really has none."], "caution": "The crystal's structure or ground state is in some doubt; see the notes after the results.", "structure": {"cell": {"a": 4.725, "c": 23.387}, "sites": [["K", "3a", 0, 0, 0], ["Be", "6c", 0, 0, 0.2398], ["Cr", "3b", 0, 0, 0.5], ["F", "6c", 0, 0, 0.303], ["F", "18f", 0.0098, 0.3716, 0.8819]], "relaxed_in": "r²SCAN+U (U = 1 eV on Cr)", "starting_structure": "a calculated one from the Alexandria database"}, "values": {"sites": {"K": {"Vzz_1e21_V_per_m2": 2.89, "asymmetry": 0.0, "Vzz_axis": "along c", "isotope": "39K", "quadrupole_coupling_size_MHz": 4.21, "highest_NQR_line_MHz": 2.1}, "Be": {"Vzz_1e21_V_per_m2": -0.44, "asymmetry": 0.0, "isotope": "9Be", "quadrupole_coupling_size_MHz": 0.558, "highest_NQR_line_MHz": 0.279}, "Cr": {"Vzz_1e21_V_per_m2": -0.59, "asymmetry": 0.0, "isotope": "53Cr", "quadrupole_coupling_size_MHz": 2.15, "highest_NQR_line_MHz": 1.08}, "F1": {"Vzz_1e21_V_per_m2": 5.12, "asymmetry": 0.0}, "F2": {"Vzz_1e21_V_per_m2": 10.6, "asymmetry": 0.39}}}, "ground_state": {"method": "r²SCAN+U", "program": "dft", "energy_above_hull_meV_per_atom": 11, "magnetic_order": "ferromagnetic", "kind_of_order_is_decided_in_this_method": false}, "notes_on_the_results": {"notes": ["The remaining notes are on the crystal's structure and ground state.", "The magnetic order is undecided, since the lowest states are too close to rank with confidence."]}, "run_times": {"this_property": ["r²SCAN+U single point with electric field gradients (12 atoms, 256 k-points, spin-polarised): 8 s on 16 vCPUs (Intel Xeon)."]}}